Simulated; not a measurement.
{"formula": "Li3OBr", "space_group": "Pm-3m", "property": "phonon spectrum", "method": {"name": "harmonic phonons by finite displacements in r²SCAN", "program": "The DFT code for the forces and phonopy 4.13 for the interpolation, with our own scripts for the force constants and sums", "known_error": "In our tests of r²SCAN on insulators without moments, the highest optical frequency at Γ, without any longitudinal shift, was typically 1.3% from the measured one (91 crystals) and the entropy at 298 K 1.2% (62), with nine in ten within about 6 and 4%, but one soft polar mode was 30% too low."}, "notes": ["The force constants are from frozen waves at 14 distinct wavevectors, on a superlattice that is at least 22 Å across.", "The LO–TO splitting is from Born charges and ε∞ found by perturbation theory with r²SCAN.", "The optical frequencies at Γ are without the shift of the longitudinal modes.", "The sums over the modes are given whether or not the crystal survives to each temperature, and leave out anharmonicity and thermal expansion.", "An instability between the calculated wavevectors could be missed, as could a weak one to a uniform strain.", "The Debye temperature is that of a Debye spectrum with the same mean frequency, and can lie far from the usual one, which rests on the sound waves.", "The dispersion's lines are in the reciprocal axes of the conventional cell, and run from Γ up to the wave that doubles the primitive cell. A point with * is interpolated, which is least sure for the lowest branches, and can make a real mode imaginary. At ζ = 0 the longitudinal modes have their shift for that direction.", "The remaining notes are on the crystal's structure and ground state.", "The gap in r²SCAN is typically 20 to 30% too narrow, by our tests."], "values": {"has_imaginary_modes": false, "highest_frequency_cm-1": 591, "optical_frequencies_at_gamma_cm-1": [163, 163, 163, 260, 260, 260, 371, 371, 371, 463, 463, 463], "highest_longitudinal_frequency_at_gamma_cm-1": 591, "frequencies_at_zone_boundary_cm-1": {"M": [95, 100, 100, 169, 260, 260, 274, 294, 294, 353, 387, 387, 454, 490, 546], "X": [98, 98, 127, 182, 182, 269, 279, 279, 286, 365, 365, 456, 458, 458, 561], "R": [121, 121, 121, 163, 163, 163, 353, 353, 371, 371, 371, 381, 381, 381, 583]}, "dispersion_cm-1": {"(ζ, 0, 0)": {"ζ = 0": [0, 0, 0, 163, 163, 199, 260, 260, 260, 371, 371, 442, 463, 463, 591], "ζ = 1/8*": [40, 40, 54, 166, 166, 209, 262, 262, 264, 369, 369, 443, 462, 462, 587], "ζ = 1/4": [73, 73, 96, 172, 172, 232, 269, 269, 273, 369, 369, 448, 460, 460, 578], "ζ = 3/8*": [92, 92, 119, 179, 179, 258, 276, 276, 282, 367, 367, 453, 458, 458, 568], "ζ = 1/2": [98, 98, 127, 182, 182, 269, 279, 279, 286, 365, 365, 456, 458, 458, 561]}, "(ζ, ζ, 0)": {"ζ = 0": [0, 0, 0, 163, 163, 199, 260, 260, 260, 371, 371, 442, 463, 463, 591], "ζ = 1/8*": [43, 55, 80, 170, 171, 212, 255, 264, 277, 367, 372, 450, 452, 461, 582], "ζ = 1/4": [76, 88, 114, 192, 193, 240, 241, 277, 321, 358, 370, 421, 458, 481, 557], "ζ = 3/8*": [94, 96, 109, 186, 233, 246, 257, 290, 330, 363, 366, 394, 455, 502, 537], "ζ = 1/2": [95, 100, 100, 169, 260, 260, 274, 294, 294, 353, 387, 387, 454, 490, 546]}, "(ζ, ζ, ζ)": {"ζ = 0": [0, 0, 0, 163, 163, 199, 260, 260, 260, 371, 371, 442, 463, 463, 591], "ζ = 1/8": [57, 57, 93, 174, 174, 218, 248, 278, 278, 370, 370, 450, 450, 460, 576], "ζ = 1/4": [95, 95, 109, 192, 192, 217, 280, 313, 313, 365, 365, 421, 421, 482, 552], "ζ = 3/8": [111, 115, 115, 180, 181, 181, 340, 340, 344, 365, 365, 395, 395, 417, 576], "ζ = 1/2": [121, 121, 121, 163, 163, 163, 353, 353, 371, 371, 371, 381, 381, 381, 583]}}, "density_of_states": {"bin_width_cm-1": 40, "percent_of_modes": [0, 2, 18, 0, 11, 8, 8, 7, 9, 13, 6, 7, 4, 4, 2]}, "mean_frequency_cm-1": 294, "mean_frequency_by_element_cm-1": {"Li": 338, "O": 351, "Br": 106}, "debye_temperature_of_the_mean_frequency_K": 565, "widest_gap_cm-1": 36, "branch_groups": [{"branches": 3, "range_cm-1": [0, 127], "kinetic_energy_percent": {"Br": 95}}, {"branches": 12, "range_cm-1": [163, 591], "kinetic_energy_percent": {"Li": 74, "O": 24}}], "zero_point_energy_meV_per_atom": 54.7, "vibrational_free_energy_meV_per_atom": {"50 K": 55, "100 K": 53, "200 K": 42, "298 K": 24, "600 K": -72, "1000 K": -257}, "vibrational_entropy_J_per_K_mol_atoms": {"50 K": 1.4, "100 K": 5.4, "200 K": 14.5, "298 K": 22.1, "600 K": 37.8, "1000 K": 50.2}, "isochoric_heat_capacity_J_per_K_mol_atoms": {"50 K": 3.3, "100 K": 9.0, "200 K": 17.1, "298 K": 20.7, "600 K": 23.7, "1000 K": 24.5}, "isochoric_specific_heat_at_298_K_J_per_g_K": 0.886, "mean_on_site_force_constant_N_per_m": {"Li": 52, "O": 127, "Br": 59}, "rms_displacement_along_one_axis_at_298_K_Å": {"Li": 0.128, "O": 0.087, "Br": 0.1}, "rms_displacement_along_one_axis_at_0_K_Å": {"Li": 0.091, "O": 0.059, "Br": 0.046}}, "structure": {"cell": {"a": 3.953}, "sites": [["Li", "3c", 0, 0.5, 0.5], ["O", "1b", 0.5, 0.5, 0.5], ["Br", "1a", 0, 0, 0]], "relaxed_in": "r²SCAN", "starting_structure": "a calculated one from the Materials Project"}, "ground_state": {"method": "r²SCAN", "program": "dft", "energy_above_hull_meV_per_atom": 40, "magnetic_order": "none"}, "notes_on_the_results": {"notes": ["The zone's boundary is listed only where a wave doubles the cell. The softest mode there has 100% of its kinetic energy on Br. Br moves furthest."]}, "run_times": {"this_property": ["r²SCAN single point, 25 runs: from 4 s (5 atoms, 128 k-points) to 12 s (20 atoms, 32 k-points) on 4 vCPUs (AMD EPYC), summing to 3.8 min.", "r²SCAN single point, 14 runs (40 atoms, 16 k-points): 7 to 10 s each on 16 vCPUs (AMD EPYC), summing to 2.0 min.", "r²SCAN DFPT permittivity and Born charges with their ground state (5 atoms, 128 k-points, further k-points of its own for the field's response): 6 s on 4 vCPUs (AMD EPYC).", "phonopy, phonon spectrum and thermal properties from given force constants (5 atoms): 2 s on 4 vCPUs (AMD EPYC).", "phonopy, phonon density of states from given force constants (5 atoms): 5 s on 4 vCPUs (AMD EPYC).", "phonopy, phonon dispersion from given force constants (5 atoms): 2 s on 4 vCPUs (AMD EPYC).", "Together these used 47 vCPU-minutes."]}}